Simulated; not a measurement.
{"formula": "Rb2NaRhF6", "space_group": "Fm-3m", "property": "Bader charges", "method": {"name": "r²SCAN, with Bader's analysis of the density", "program": "our DFT code", "known_error": "In our tests on over 100 crystals, our DFT code's and VASP's mean charges of an element differed by 0.01 e in the median, and by about 0.3 e at most, in perchlorates, where our DFT code's match a calculation with all the electrons."}, "notes": ["A Bader charge is not an oxidation state: in a salt it's usually smaller, and in an alloy it also counts how the atoms share the space.", "Our own script averages the atoms' charges, and gives any maximum of the density on a bond between two like atoms of a non-metal or metalloid to those atoms.", "The remaining notes are on the crystal's structure and ground state.", "In our tests on compounds of Rh, Ir, Pd, Pt or Au with oxygen or a halogen, the gap in r²SCAN was typically 30 to 50% narrower than HSE06's, which may itself be too wide."], "structure": {"cell": {"a": 8.467}, "sites": [["Rb", "8c", 0.25, 0.25, 0.25], ["Na", "4a", 0, 0, 0], ["Rh", "4b", 0.5, 0.5, 0.5], ["F", "24e", 0.2653, 0, 0]], "relaxed_in": "r²SCAN", "starting_structure": "a measured one from the Crystallography Open Database"}, "values": {"mean_charges_e": {"Rb": 0.91, "Na": 0.91, "Rh": 1.65, "F": -0.73}, "mean_basin_volumes_Å3": {"Rb": 23.5, "Na": 7.6, "Rh": 11.6, "F": 14.2}}, "ground_state": {"method": "r²SCAN", "program": "our DFT code", "energy_above_hull_meV_per_atom": 0, "magnetic_order": "none"}, "run_times": {"this_property": ["Our DFT code, r²SCAN single point with Bader charges (10 atoms, 7×7×7 k-mesh): 6 s on 4 vCPUs (AMD EPYC)."]}}